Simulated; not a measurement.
{"formula": "LiGaS2", "space_group": "Pna2_1", "property": "Raman spectrum", "method": {"name": "harmonic modes at Γ, from force constants, Born charges and Raman tensors by perturbation theory in r²SCAN, with Placzek's formula for a powder's areas at 532 nm and 300 K, off resonance", "program": "The DFT code, with our own scripts for the modes, their symmetries and their areas", "known_error": "In our tests on 40 insulators, half of 110 measured Raman lines were met within 1.4%, and nine in ten within 7%; the line of largest area was the one that is measured strongest in 8 of 10 crystals (whose spectra we took from memory), and no efficiency was set against a measured one."}, "notes": ["Strongest means of largest area. Widths aren't calculated, and a narrow line may stand taller.", "Only a few kinds of bond are examined in naming a mode's motion, so it may also stretch others.", "Stability away from Γ wasn't calculated.", "The remaining notes are on the crystal's structure and ground state.", "The gap in r²SCAN is typically 20 to 30% too narrow, by our tests."], "values": {"lines_allowed_by_symmetry": 45, "strongest_line_cm-1": 278, "strongest_line_percent_of_area": 53, "strongest_line_efficiency_1e-9_per_cm_per_sr": 400, "total_efficiency_1e-9_per_cm_per_sr": 760, "lines": [{"frequency_cm-1": 79, "symmetry": "A2", "area_percent_of_strongest": 2, "kinetic_energy_and_motion": "Ga 51%, S 44%"}, {"frequency_cm-1": 82, "symmetry": "A1", "area_percent_of_strongest": 5, "kinetic_energy_and_motion": "Ga 60%, S 37%"}, {"frequency_cm-1": 85, "symmetry": "B1", "area_percent_of_strongest": 1, "kinetic_energy_and_motion": "Ga 47%, S 47%"}, {"frequency_cm-1": 101, "symmetry": "A2", "area_percent_of_strongest": 1, "kinetic_energy_and_motion": "Ga 70%, S 29%"}, {"frequency_cm-1": 122, "symmetry": "A1", "area_percent_of_strongest": 3, "kinetic_energy_and_motion": "S 64%, Ga 24%"}, {"frequency_cm-1": 123, "symmetry": "B1", "area_percent_of_strongest": 2, "kinetic_energy_and_motion": "Ga 48%, S 44%"}, {"frequency_cm-1": 126, "symmetry": "B2", "area_percent_of_strongest": "<1", "kinetic_energy_and_motion": "Ga 50%, S 44%"}, {"frequency_cm-1": 127, "symmetry": "A1", "area_percent_of_strongest": 10, "kinetic_energy_and_motion": "S 52%, Ga 38%"}, {"frequency_cm-1": 139, "symmetry": "A2", "area_percent_of_strongest": 6, "kinetic_energy_and_motion": "S 75%"}, {"frequency_cm-1": 148, "symmetry": "B1", "area_percent_of_strongest": 3, "kinetic_energy_and_motion": "S 56%, Ga 34%"}, {"frequency_cm-1": 149, "symmetry": "B2", "area_percent_of_strongest": 3, "kinetic_energy_and_motion": "Ga 77%, S 20%"}, {"frequency_cm-1": 157, "symmetry": "A1", "area_percent_of_strongest": 16, "kinetic_energy_and_motion": "S 49%, Ga 41%"}, {"frequency_cm-1": 162, "symmetry": "A2", "area_percent_of_strongest": 5, "kinetic_energy_and_motion": "S 54%, Ga 32%"}, {"frequency_cm-1": 165, "symmetry": "B2", "area_percent_of_strongest": 2, "kinetic_energy_and_motion": "S 68%, Ga 19%"}, {"frequency_cm-1": 175, "symmetry": "A2", "area_percent_of_strongest": "<1", "kinetic_energy_and_motion": "S 54%, Ga 40%"}, {"frequency_cm-1": 192, "symmetry": "B1", "area_percent_of_strongest": "<1", "kinetic_energy_and_motion": "S 72%, Ga 23%"}, {"frequency_cm-1": 202, "symmetry": "B2", "area_percent_of_strongest": "<1", "kinetic_energy_and_motion": "S 91%"}, {"frequency_cm-1": 270, "symmetry": "A2", "area_percent_of_strongest": "<1", "kinetic_energy_and_motion": "S 70%, Ga 18%"}, {"frequency_cm-1": 278, "symmetry": "A1", "area_percent_of_strongest": 100, "kinetic_energy_and_motion": "S 97%"}, {"frequency_cm-1": 291, "symmetry": "B1", "area_percent_of_strongest": "<1", "kinetic_energy_and_motion": "S 61%, Ga 26%"}, {"frequency_cm-1": 307, "symmetry": "A1", "area_percent_of_strongest": 2, "kinetic_energy_and_motion": "Ga 44%, S 42%; stretches Ga–S"}, {"frequency_cm-1": 310, "symmetry": "B2", "area_percent_of_strongest": "<1", "kinetic_energy_and_motion": "Ga 36%, Li 33%, S 31%; stretches Ga–S"}, {"frequency_cm-1": 315, "symmetry": "B2", "area_percent_of_strongest": "<1", "kinetic_energy_and_motion": "S 42%, Ga 40%, Li 19%; stretches Ga–S"}, {"frequency_cm-1": 332, "symmetry": "A2", "area_percent_of_strongest": "<1", "kinetic_energy_and_motion": "S 56%, Ga 35%; stretches Ga–S"}, {"frequency_cm-1": 337, "symmetry": "B1", "area_percent_of_strongest": "<1", "kinetic_energy_and_motion": "S 53%, Ga 30%, Li 16%; stretches Ga–S"}, {"frequency_cm-1": 339, "symmetry": "A1", "area_percent_of_strongest": 4, "kinetic_energy_and_motion": "S 52%, Li 33%, Ga 15%; stretches Ga–S"}, {"frequency_cm-1": 344, "symmetry": "B1", "area_percent_of_strongest": 2, "kinetic_energy_and_motion": "S 56%, Li 27%, Ga 17%; stretches Ga–S"}, {"frequency_cm-1": 345, "symmetry": "A2", "area_percent_of_strongest": "<1", "kinetic_energy_and_motion": "Li 69%, S 27%; stretches Li–S"}, {"frequency_cm-1": 350, "symmetry": "A1", "area_percent_of_strongest": 3, "kinetic_energy_and_motion": "Li 64%, S 31%; stretches Li–S"}, {"frequency_cm-1": 353, "symmetry": "A2", "area_percent_of_strongest": "<1", "kinetic_energy_and_motion": "S 51%, Li 35%; stretches Ga–S and Li–S"}, {"frequency_cm-1": 354, "symmetry": "B2", "area_percent_of_strongest": 2, "kinetic_energy_and_motion": "S 63%, Li 23%; stretches Ga–S"}, {"frequency_cm-1": 354, "symmetry": "A1", "area_percent_of_strongest": 3, "kinetic_energy_and_motion": "S 46%, Li 44%; stretches Ga–S and Li–S"}, {"frequency_cm-1": 358, "symmetry": "B2", "area_percent_of_strongest": "<1", "kinetic_energy_and_motion": "S 77%, Li 21%; stretches Ga–S"}, {"frequency_cm-1": 359, "symmetry": "B1", "area_percent_of_strongest": "<1", "kinetic_energy_and_motion": "S 66%, Li 23%; stretches Ga–S"}, {"frequency_cm-1": 363, "symmetry": "A2", "area_percent_of_strongest": 4, "kinetic_energy_and_motion": "S 69%, Li 16%, Ga 15%; stretches Ga–S"}, {"frequency_cm-1": 365, "symmetry": "B1", "area_percent_of_strongest": "<1", "kinetic_energy_and_motion": "Li 77%, S 22%; stretches Li–S"}, {"frequency_cm-1": 365, "symmetry": "B2", "area_percent_of_strongest": "<1", "kinetic_energy_and_motion": "S 63%, Li 33%; stretches Li–S and Ga–S"}, {"frequency_cm-1": 367, "symmetry": "A2", "area_percent_of_strongest": 1, "kinetic_energy_and_motion": "Li 65%, S 33%; stretches Li–S"}, {"frequency_cm-1": 368, "symmetry": "B2", "area_percent_of_strongest": "<1", "kinetic_energy_and_motion": "Li 66%, S 32%; stretches Li–S"}, {"frequency_cm-1": 370, "symmetry": "A1", "area_percent_of_strongest": 2, "kinetic_energy_and_motion": "S 52%, Li 40%; stretches Li–S and Ga–S"}, {"frequency_cm-1": 375, "symmetry": "B1", "area_percent_of_strongest": "<1", "kinetic_energy_and_motion": "Li 80%, S 19%; stretches Li–S"}, {"frequency_cm-1": 375, "symmetry": "A1", "area_percent_of_strongest": 1, "kinetic_energy_and_motion": "Li 65%, S 33%; stretches Li–S"}, {"frequency_cm-1": 383, "symmetry": "B2", "area_percent_of_strongest": "<1", "kinetic_energy_and_motion": "Li 75%, S 24%; stretches Li–S"}, {"frequency_cm-1": 385, "symmetry": "B1", "area_percent_of_strongest": "<1", "kinetic_energy_and_motion": "S 59%, Li 30%; stretches Ga–S and Li–S"}, {"frequency_cm-1": 401, "symmetry": "A2", "area_percent_of_strongest": "<1", "kinetic_energy_and_motion": "Li 57%, S 38%; stretches Li–S"}], "optical_modes_by_where_symmetry_allows_them": {"Raman": "12A2", "Raman and infrared": "11A1 + 11B1 + 11B2"}, "mean_electronic_permittivity": 4.54}, "structure": {"cell": {"a": 6.532, "b": 7.87, "c": 6.244}, "sites": [["Li", "4a", 0.0854, 0.1224, 0], ["Ga", "4a", 0.0734, 0.626, 0.0037], ["S", "4a", 0.0663, 0.6163, 0.3699], ["S", "4a", 0.0944, 0.1363, 0.3892]], "relaxed_in": "r²SCAN", "starting_structure": "a measured one from the Crystallography Open Database"}, "ground_state": {"method": "r²SCAN", "program": "dft", "energy_above_hull_meV_per_atom": 0, "magnetic_order": "none"}, "notes_on_the_results": {"notes": ["In the vibration at 278 cm⁻¹, with the largest move of an atom taken as 0.1 Å, the first-order changes of length include +0.03 to +0.07 Å for Ga–S (2.27 to 2.29 Å long) and −0.07 to −0.04 Å for Li–S (2.42 to 2.45 Å long, and changing most at 2.43).", "For the three strongest lines, the sites with at least 15% of the kinetic energy are: S1 (58%) and S2 (39%) in the A1 line at 278 cm⁻¹; S2 (45%) and Ga (41%) in the A1 line at 157 cm⁻¹; S1 (40%) and Ga (38%) in the A1 line at 127 cm⁻¹. An element's sites are numbered in the structure's order.", "Polar modes are given at their transverse frequencies, with only the Raman area that is scattered within about 15 cm⁻¹ of those. Their longitudinal and oblique waves scatter at other frequencies, up to 443 cm⁻¹, and are left out of the lines, the total and the shares."]}, "run_times": {"this_property": ["r²SCAN DFPT Γ-point phonons, permittivity and Born charges with their ground state (16 atoms, 36 k-points, further k-points of its own for the field's response): 33 s on 16 vCPUs (AMD EPYC).", "r²SCAN DFPT Raman tensors and χ⁽²⁾ with their ground state (16 atoms, 18 k-points, 48-point k-mesh for the density and further k-points of its own for the field's response): 2.1 min on 16 vCPUs (AMD EPYC).", "Together these used 42 vCPU-minutes."]}}